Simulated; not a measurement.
{"material": "NbSi₂ on diamond(111)", "family": "contacts to diamond", "design": {"semiconductor": "diamond", "face": "(111)", "contact": "NbSi2", "termination": null}, "name": "NbSi₂ on diamond(111)", "semiconductor": "diamond", "semiconductor_face": "(111)", "contact": "NbSi2", "contact_structure": "CrSi₂ type", "contact_space_group": "P6_222", "spin": "none, so any magnetic order is left out", "terminating_element": null, "segregated_element": null, "method": "Periodic cells of alternating semiconductor and contact, each with two interfaces and its own orientation of the contact, which takes the strain. The learned potential PET-MAD chose each cell's endings and arrangement. Our DFT code then relaxed all but the semiconductor's middle in r²SCAN (PAW, 480 eV). A barrier joins r²SCAN's Fermi level to the bulk's HSE06 band edges through the electrostatic potential in that middle, with spin–orbit coupling in the valence edge. It and the interface energy are means of the cell's two interfaces. The interface energy is against the bulk semiconductor and the strained contact, whose strain energy is the learned potential's, at the chemical potentials given, which are in the middle of any range that is left free, and against the pure element for any added atoms. That with no reservoir has each cell at the potentials that favour it least, of those that the two crystals allow. A relaxation has settled once its forces are under 0.12 eV/Å and the next step promises under 0.03 eV, or once they are under 0.35 eV/Å and two steps have gained under 0.03 eV.", "check_against_measurements": {"summary": "This method failed its comparison with measurements on such contacts. Against published hole barriers of 38 contacts on bare or terminated diamond, it was 0.62 eV off (root mean square), and 0.31 eV too high on average. The difference between two contacts or terminations was 0.66 eV off, which ties with the 0.67 eV of predicting none. Compounds and interface energies are unchecked. That comparison came before terminated faces were made to keep their order, and a rerun of most of those cases was no better. The calculated gap is 5.30 eV, against a measured 5.47 (as quoted by Baumann and Nemanich, Journal of Applied Physics 83, 2072, 1998). So these values are this method's, and aren't known to be a real contact's.", "properties": {}}, "notes": ["with one cell, the barrier is that of the arrangement found, and another search could give a different one", "every interface is clean and at 0 K; the search lets the outer 3 to 4 Å of each crystal mix, which for a reactive metal can take up most or all of the contact, as that may be only 11 Å thick", "the search is short and can miss the lowest arrangement, and the barriers have no image lowering or band bending", "the k-mesh is shifted to leave out the zone's centre, so states at a band's very edge aren't sampled; a negative barrier means that the Fermi level lies in the band, and its size is rough", "VASP supplied the band edges' small steps from the k-mesh to the true extrema, and the spin–orbit shift"], "electron_barrier_eV": 4.1, "hole_barrier_eV": 1.19, "hse06_band_gap_eV": 5.3, "interface_energy_J_per_m2": 3.08, "interface_energy_with_no_reservoir_J_per_m2": 3.08, "values_are": "means over the cells", "cells_without_a_result": 0, "barrier_standard_error_eV": 0.14, "barrier_standard_error_is": "from the 0.14 eV by which such a contact's cells usually scatter", "chemical_potentials_against_the_elements_eV": {"C": 0.0, "Nb": -0.8, "Si": -0.4}, "cells": [{"contact_face": "(0001)", "contact_strains_percent": [5.0, 5.0], "area_angstrom2": 22.0, "formula": "C72Nb8Si16", "electron_barrier_eV": 4.1, "hole_barrier_eV": 1.19, "interface_energy_J_per_m2": 3.08, "k_mesh": [6, 6, 1], "largest_force_eV_per_angstrom": 0.257, "relaxation_settled": true, "thickest_mixed_layer_angstrom": 0.0, "contact_atoms": 24, "contact_atoms_over_3.6_angstrom_from_the_semiconductors": 18, "structure_from_the_learned_potential": {"lattice_angstrom": [[5.035, 0.0, 0.0], [-2.518, 4.361, 0.0], [0.144, -1.513, 35.896]], "species": ["Si", "Si", "Nb", "Si", "Si", "Nb", "C", "C", "C", "C", "C", "C", "C", "C", "C", "C", "C", "C", "C", "C", "C", "C", "C", "C", "C", "C", "C", "C", "C", "C", "C", "C", "C", "C", "C", "C", "C", "C", "C", "C", "C", "C", "C", "C", "C", "C", "C", "C", "C", "C", "C", "C", "C", "C", "C", "C", "C", "C", "C", "C", "C", "C", "C", "C", "C", "C", "C", "C", "C", "C", "C", "C", "C", "C", "C", "C", "C", "C", "Nb", "Si", "Si", "Nb", "Si", "Si", "Si", "Nb", "Si", "Si", "Nb", "Si", "Nb", "Si", "Si", "Si", "Nb", "Si"], "cartesian_positions_angstrom": [[2.509, 2.938, -12.629], [2.381, -0.099, -12.621], [-0.096, 1.436, -12.568], [-1.52, 2.064, -10.491], [1.275, 0.66, -10.446], [1.253, 3.586, -10.379], [1.25, 0.727, -8.492], [3.767, 0.75, -8.471], [-0.002, 2.912, -8.485], [2.51, 2.9, -8.46], [-0.004, 1.464, -8.001], [1.252, 3.639, -7.988], [2.506, 1.453, -7.981], [-1.263, 3.63, -7.991], [-0.002, 1.453, -6.428], [-1.261, 3.635, -6.422], [2.512, 1.454, -6.426], [1.254, 3.639, -6.393], [-0.005, 0.001, -5.916], [1.254, 2.182, -5.908], [2.513, 0.003, -5.912], [-1.262, 2.18, -5.905], [0.004, 0.006, -4.36], [1.259, 2.177, -4.361], [-1.257, 2.181, -4.368], [-0.002, 4.369, -4.362], [1.261, 0.734, -3.844], [0.001, 2.909, -3.858], [3.776, 0.736, -3.849], [2.519, 2.904, -3.855], [1.259, 0.727, -2.313], [0.0, 2.907, -2.313], [3.777, 0.727, -2.313], [2.518, 2.907, -2.313], [2.518, 1.454, -1.799], [1.259, 3.634, -1.799], [0.0, 1.454, -1.799], [-1.259, 3.634, -1.799], [2.518, 1.454, -0.257], [1.259, 3.634, -0.257], [0.0, 1.454, -0.257], [-1.259, 3.634, -0.257], [-1.259, 2.18, 0.257], [-2.518, 4.361, 0.257], [1.259, 2.18, 0.257], [0.0, 4.361, 0.257], [-1.259, 2.18, 1.799], [-2.518, 4.361, 1.799], [1.259, 2.18, 1.799], [0.0, 4.361, 1.799], [0.0, 2.907, 2.313], [1.259, 0.727, 2.313], [2.518, 2.907, 2.313], [3.777, 0.727, 2.313], [0.0, 2.907, 3.858], [1.258, 0.726, 3.851], [2.52, 2.912, 3.854], [3.777, 0.727, 3.851], [-1.257, 3.637, 4.367], [1.258, 3.636, 4.365], [-0.0, 1.453, 4.367], [2.516, 1.455, 4.367], [1.257, 3.631, 5.911], [0.002, 1.454, 5.913], [-1.256, 3.634, 5.91], [2.517, 1.453, 5.91], [2.52, 4.358, 6.407], [-1.257, 2.179, 6.422], [0.002, 4.357, 6.421], [1.26, 2.179, 6.424], [-1.262, 2.18, 7.989], [2.518, -0.005, 7.984], [1.262, 2.18, 7.998], [5.036, 0.001, 8.003], [3.765, 0.727, 8.462], [2.517, 2.904, 8.476], [1.271, 0.728, 8.476], [-0.0, 2.901, 8.49], [0.008, -0.033, 10.387], [-0.031, 2.901, 10.446], [2.662, 1.23, 10.509], [1.327, 2.092, 12.566], [-1.233, 3.474, 12.624], [3.858, 0.729, 12.637], [0.009, 1.419, 14.736], [0.054, 4.276, 14.73], [2.633, 2.785, 14.737], [-0.005, 2.788, 16.88], [-2.459, 4.279, 16.872], [2.646, 1.409, 16.879], [1.317, 2.096, 19.025], [-1.202, 3.473, 19.019], [3.837, 0.718, 19.023], [-0.006, 1.398, 21.159], [0.055, 4.27, 21.167], [2.639, 2.798, 21.162]]}, "structure_relaxed_in_r2scan": {"lattice_angstrom": [[5.035, 0.0, 0.0], [-2.518, 4.361, 0.0], [0.123, -1.565, 35.879]], "species": ["Si", "Si", "Nb", "Si", "Si", "Nb", "C", "C", "C", "C", "C", "C", "C", "C", "C", "C", "C", "C", "C", "C", "C", "C", "C", "C", "C", "C", "C", "C", "C", "C", "C", "C", "C", "C", "C", "C", "C", "C", "C", "C", "C", "C", "C", "C", "C", "C", "C", "C", "C", "C", "C", "C", "C", "C", "C", "C", "C", "C", "C", "C", "C", "C", "C", "C", "C", "C", "C", "C", "C", "C", "C", "C", "C", "C", "C", "C", "C", "C", "Nb", "Si", "Si", "Nb", "Si", "Si", "Si", "Nb", "Si", "Si", "Nb", "Si", "Nb", "Si", "Si", "Si", "Nb", "Si"], "cartesian_positions_angstrom": [[2.572, 3.054, -12.556], [2.384, -0.025, -12.577], [-0.083, 1.523, -12.537], [-1.364, 2.389, -10.374], [1.303, 0.753, -10.443], [1.23, 3.7, -10.418], [1.256, 0.742, -8.48], [3.78, 0.737, -8.473], [-0.013, 2.906, -8.473], [2.539, 2.905, -8.477], [0.001, 1.458, -7.989], [1.261, 3.639, -7.989], [2.519, 1.456, -7.99], [-1.256, 3.65, -7.982], [0.002, 1.453, -6.426], [-1.258, 3.638, -6.423], [2.518, 1.454, -6.426], [1.263, 3.632, -6.414], [0.003, 0.002, -5.91], [1.259, 2.181, -5.913], [2.52, 0.0, -5.918], [-1.256, 2.183, -5.917], [0.002, -0.0, -4.362], [1.262, 2.179, -4.368], [-1.259, 2.182, -4.37], [0.0, 4.362, -4.372], [1.262, 0.728, -3.854], [0.002, 2.909, -3.857], [3.776, 0.728, -3.857], [2.52, 2.907, -3.852], [1.259, 0.727, -2.313], [0.0, 2.907, -2.313], [3.777, 0.727, -2.313], [2.518, 2.907, -2.313], [2.518, 1.454, -1.799], [1.259, 3.634, -1.799], [0.0, 1.454, -1.799], [-1.259, 3.634, -1.799], [2.518, 1.454, -0.257], [1.259, 3.634, -0.257], [0.0, 1.454, -0.257], [-1.259, 3.634, -0.257], [-1.259, 2.18, 0.257], [-2.518, 4.361, 0.257], [1.259, 2.18, 0.257], [0.0, 4.361, 0.257], [-1.259, 2.18, 1.799], [-2.518, 4.361, 1.799], [1.259, 2.18, 1.799], [0.0, 4.361, 1.799], [0.0, 2.907, 2.313], [1.259, 0.727, 2.313], [2.518, 2.907, 2.313], [3.777, 0.727, 2.313], [-0.0, 2.904, 3.854], [1.259, 0.724, 3.856], [2.518, 2.904, 3.85], [3.776, 0.725, 3.858], [-1.262, 3.63, 4.364], [1.262, 3.629, 4.369], [0.002, 1.451, 4.37], [2.516, 1.454, 4.368], [1.256, 3.621, 5.913], [0.001, 1.446, 5.915], [-1.259, 3.624, 5.908], [2.516, 1.445, 5.918], [2.516, 4.348, 6.414], [-1.258, 2.174, 6.422], [-0.001, 4.347, 6.416], [1.26, 2.173, 6.429], [-1.257, 2.181, 7.981], [2.511, -0.01, 7.977], [1.259, 2.172, 7.992], [5.032, -0.009, 7.989], [3.753, 0.732, 8.473], [2.518, 2.888, 8.477], [1.263, 0.722, 8.472], [0.005, 2.901, 8.48], [0.063, -0.015, 10.418], [-0.014, 2.929, 10.445], [2.72, 1.398, 10.382], [1.35, 2.117, 12.539], [-1.227, 3.477, 12.577], [3.865, 0.818, 12.557], [0.011, 1.446, 14.707], [0.064, 4.32, 14.688], [2.648, 2.832, 14.713], [-0.011, 2.827, 16.855], [-2.441, 4.318, 16.872], [2.67, 1.448, 16.855], [1.328, 2.138, 19.008], [-1.178, 3.497, 19.025], [3.842, 0.77, 19.025], [0.016, 1.439, 21.168], [0.078, 4.308, 21.193], [2.649, 2.824, 21.174]]}}], "run_times": ["structure search with the learned potential PET-MAD (96 atoms): 675 s on 16 vCPUs (AMD EPYC).", "r²SCAN relaxation in our DFT code (96 atoms): 155 s on 16 vCPUs (AMD EPYC).", "r²SCAN single point in our DFT code (96 atoms): 113 s on 16 vCPUs (AMD EPYC)."]}